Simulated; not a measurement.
{"material": "amorphous GeSiO₄ on 4H-SiC", "family": "amorphous insulators on GaN and silicon carbide", "design": {"channel": "4H-SiC", "host": "Ge", "guest": "Si", "share": 0.5, "nitrogen": 0}, "what": "one periodic stack of amorphous GeSiO₄ and 4H-SiC(0001), with two interfaces", "formula": "C120Ge18H24O84Si138", "method": "Quenched from the melt with the learned potential PET-MAD, and partly relaxed in r²SCAN with the channel's inner planes held. The barriers use this stack's line-up, HSE06 edges for the channel, and dielectric-dependent PBE0 edges for the vibrating glass. The channel is two mirrored halves, whose backs are capped with hydrogen and face each other across a gap.", "check_against_measurements": {"summary": "Barriers for holes were compared with 18 photoemission values from three groups, mostly of simple oxides on GaN. A change of insulator within one group's values was 0.63 eV off, against 1.03 eV for predicting no change, but among the metal oxides alone it was hardly better than predicting no change. Barriers for electrons failed the same check (1.6 eV off, no better than no change), and oxynitrides, the interface's own dipole and the other properties are unchecked.", "properties": {"barrier for holes": {"bar": "missed, with an error in a change of 0.63 eV, where 0.5 was allowed and predicting no change gives 1.03", "least_change_taken_as_resolved": "0.65 eV"}}, "failed": {"barrier for electrons": "an error in a change of 1.63 eV, against a bar of 0.50 and 1.60 for predicting no change"}}, "known_limit": "Against 12 measured cases on GaN and SiC, ten of this method's conduction edges were within about 0.8 eV, as often high as low. MgO's was about 3 eV too low, and that of an oxide of Al and Ti 1.5 eV too high. So a change in the barrier for electrons between insulators was no better than predicting none.", "caveats": ["By our own rule, a cell is partly crystallised if its cations' strongest Bragg peak is over half a perfect crystal's. Glassy ones have 0.15 to 0.4 of it, and some lie between.", "The hybrid's gaps of these glasses can miss those of real films by about 2 eV either way. Silica's is 9.9 eV against a measured 8.9 (Afanas'ev and Stesmans, 2000), and MgO's barriers on GaN are 2.3 eV for holes and 0.1 for electrons, against a measured 1.2 and 2.8 (Supardan and colleagues, 2019)."], "against_photoemission": "This very pair wasn't compared. In the check's SiO₂ on 4H-SiC, the insulator's conduction edge over the channel's valence edge is 0.13 eV above one group's measured value, and the barrier for holes is 0.88 eV above one group's measured value. This design may miss by another amount.", "quench_ps": 13.8, "partly_crystallised": false, "strongest_bragg_peak_of_the_cations": 0.235, "barriers_ev": {"electrons": 0.548, "holes": 4.531}, "r2scan_gap_at_one_k_point_ev": 1.21, "largest_force_left_ev_angstrom": 0.613, "structure_from_learned_potential": {"lattice_angstrom": [[9.228, 5.328, 0.0], [-9.228, 5.328, 0.0], [0.0, 0.0, 47.236]], "sites_fractional": [["Si", 0.0083, 0.5099, 0.582], ["Si", 0.17, 0.8368, 0.5803], ["Si", 0.0029, 0.0056, 0.5803], ["Si", 0.1686, 0.3372, 0.5796], ["Si", 0.3437, 0.6769, 0.5797], ["Si", 0.3307, 0.1706, 0.5808], ["Si", 0.5044, 0.5017, 0.5793], ["Si", 0.6692, 0.8322, 0.5803], ["Si", 0.5022, 0.0066, 0.5795], ["Si", 0.669, 0.338, 0.5797], ["Si", 0.8308, 0.6702, 0.5807], ["Si", 0.8316, 0.1697, 0.5812], ["C", 0.1725, 0.6716, 0.5669], ["C", 0.3339, 0.0046, 0.5673], ["C", 0.1675, 0.1706, 0.5657], ["C", 0.3363, 0.5046, 0.5674], ["C", 0.5068, 0.8415, 0.5665], ["C", 0.4998, 0.333, 0.5668], ["C", 0.6672, 0.6682, 0.5653], ["C", 0.8347, 0.0036, 0.5679], ["C", 0.6689, 0.1713, 0.5662], ["C", 0.8381, 0.5051, 0.568], ["C", 0.0017, 0.8368, 0.5678], ["C", 0.0003, 0.3379, 0.5684], ["Si", 0.1673, 0.6672, 0.527], ["Si", 0.3332, 0.001, 0.5271], ["Si", 0.1669, 0.1671, 0.5266], ["Si", 0.3338, 0.5008, 0.5271], ["Si", 0.5013, 0.8348, 0.5268], ["Si", 0.4997, 0.3328, 0.5269], ["Si", 0.6668, 0.6669, 0.5264], ["Si", 0.8334, 0.0006, 0.5274], ["Si", 0.6672, 0.1673, 0.5267], ["Si", 0.8344, 0.501, 0.5275], ["Si", 0.0001, 0.8339, 0.5274], ["Si", 0.9995, 0.3341, 0.5276], ["C", 0.1667, 0.5, 0.5136], ["C", 0.3333, 0.8333, 0.5136], ["C", 0.1667, 1.0, 0.5136], ["C", 0.3333, 0.3333, 0.5136], ["C", 0.5, 0.6667, 0.5136], ["C", 0.5, 0.1667, 0.5136], ["C", 0.6667, 0.5, 0.5136], ["C", 0.8333, 0.8333, 0.5136], ["C", 0.6667, 1.0, 0.5136], ["C", 0.8333, 0.3333, 0.5136], ["C", 0.0, 0.6667, 0.5136], ["C", 0.0, 0.1667, 0.5136], ["Si", 0.1667, 0.5, 0.4735], ["Si", 0.3333, 0.8333, 0.4735], ["Si", 0.1667, 1.0, 0.4735], ["Si", 0.3333, 0.3333, 0.4735], ["Si", 0.5, 0.6667, 0.4735], ["Si", 0.5, 0.1667, 0.4735], ["Si", 0.6667, 0.5, 0.4735], ["Si", 0.8333, 0.8333, 0.4735], ["Si", 0.6667, 1.0, 0.4735], ["Si", 0.8333, 0.3333, 0.4735], ["Si", 0.0, 0.6667, 0.4735], ["Si", 0.0, 0.1667, 0.4735], ["C", 0.1667, 0.6667, 0.4602], ["C", 0.3333, 0.0, 0.4602], ["C", 0.1667, 0.1667, 0.4602], ["C", 0.3333, 0.5, 0.4602], ["C", 0.5, 0.8333, 0.4602], ["C", 0.5, 0.3333, 0.4602], ["C", 0.6667, 0.6667, 0.4602], ["C", 0.8333, 0.0, 0.4602], ["C", 0.6667, 0.1667, 0.4602], ["C", 0.8333, 0.5, 0.4602], ["C", 0.0, 0.8333, 0.4602], ["C", 0.0, 0.3333, 0.4602], ["Si", 0.1667, 0.6667, 0.4202], ["Si", 0.3333, 0.0, 0.4202], ["Si", 0.1667, 0.1667, 0.4202], ["Si", 0.3333, 0.5, 0.4202], ["Si", 0.5, 0.8333, 0.4202], ["Si", 0.5, 0.3333, 0.4202], ["Si", 0.6667, 0.6667, 0.4202], ["Si", 0.8333, 0.0, 0.4202], ["Si", 0.6667, 0.1667, 0.4202], ["Si", 0.8333, 0.5, 0.4202], ["Si", 0.0, 0.8333, 0.4202], ["Si", 0.0, 0.3333, 0.4202], ["C", 1.0, 0.5, 0.407], ["C", 0.1667, 0.8333, 0.407], ["C", 0.0, 0.0, 0.407], ["C", 0.1667, 0.3333, 0.407], ["C", 0.3333, 0.6667, 0.407], ["C", 0.3333, 0.1667, 0.407], ["C", 0.5, 0.5, 0.407], ["C", 0.6667, 0.8333, 0.407], ["C", 0.5, 1.0, 0.407], ["C", 0.6667, 0.3333, 0.407], ["C", 0.8333, 0.6667, 0.407], ["C", 0.8333, 0.1667, 0.407], ["Si", 1.0, 0.5, 0.3669], ["Si", 0.1667, 0.8333, 0.3669], ["Si", 0.0, 0.0, 0.3669], ["Si", 0.1667, 0.3333, 0.3669], ["Si", 0.3333, 0.6667, 0.3669], ["Si", 0.3333, 0.1667, 0.3669], ["Si", 0.5, 0.5, 0.3669], ["Si", 0.6667, 0.8333, 0.3669], ["Si", 0.5, 1.0, 0.3669], ["Si", 0.6667, 0.3333, 0.3669], ["Si", 0.8333, 0.6667, 0.3669], ["Si", 0.8333, 0.1667, 0.3669], ["C", 0.1667, 0.6667, 0.3536], ["C", 0.3333, 0.0, 0.3536], ["C", 0.1667, 0.1667, 0.3536], ["C", 0.3333, 0.5, 0.3536], ["C", 0.5, 0.8333, 0.3536], ["C", 0.5, 0.3333, 0.3536], ["C", 0.6667, 0.6667, 0.3536], ["C", 0.8333, 0.0, 0.3536], ["C", 0.6667, 0.1667, 0.3536], ["C", 0.8333, 0.5, 0.3536], ["C", 0.0, 0.8333, 0.3536], ["C", 0.0, 0.3333, 0.3536], ["H", 0.1667, 0.6667, 0.3309], ["H", 0.3333, 0.0, 0.3309], ["H", 0.1667, 0.1667, 0.3309], ["H", 0.3333, 0.5, 0.3309], ["H", 0.5, 0.8333, 0.3309], ["H", 0.5, 0.3333, 0.3309], ["H", 0.6667, 0.6667, 0.3309], ["H", 0.8333, 0.0, 0.3309], ["H", 0.6667, 0.1667, 0.3309], ["H", 0.8333, 0.5, 0.3309], ["H", 0.0, 0.8333, 0.3309], ["H", 0.0, 0.3333, 0.3309], ["Si", 0.998, 0.5068, 0.999], ["Si", 0.1689, 0.8403, 0.001], ["Si", 0.0009, 0.0048, 0.0012], ["Si", 0.1686, 0.3332, 0.0001], ["Si", 0.3357, 0.674, 0.9987], ["Si", 0.3323, 0.1688, 0.0011], ["Si", 0.4958, 0.5002, 0.9984], ["Si", 0.6693, 0.835, 0.9992], ["Si", 0.5031, 0.0027, 0.0003], ["Si", 0.6635, 0.3355, 0.0003], ["Si", 0.8351, 0.6696, 0.0004], ["Si", 0.836, 0.1736, 0.9972], ["C", 0.1675, 0.6706, 0.0127], ["C", 0.3369, 0.004, 0.0139], ["C", 0.1671, 0.1684, 0.0151], ["C", 0.3332, 0.5051, 0.0124], ["C", 0.5026, 0.8356, 0.0132], ["C", 0.4982, 0.3365, 0.0134], ["C", 0.6657, 0.6667, 0.0124], ["C", 0.8326, 0.0047, 0.0124], ["C", 0.6691, 0.1704, 0.0126], ["C", 0.8316, 0.5015, 0.0137], ["C", 0.0001, 0.8366, 0.0139], ["C", 0.0012, 0.3388, 0.0116], ["Si", 0.1668, 0.6669, 0.0529], ["Si", 0.334, 0.0007, 0.0535], ["Si", 0.1668, 0.1669, 0.0539], ["Si", 0.3335, 0.5011, 0.0527], ["Si", 0.5005, 0.8334, 0.053], ["Si", 0.4996, 0.3343, 0.0532], ["Si", 0.6661, 0.6663, 0.0528], ["Si", 0.8328, 0.0013, 0.0528], ["Si", 0.6676, 0.1673, 0.0528], ["Si", 0.833, 0.5001, 0.0533], ["Si", 0.0, 0.8338, 0.0535], ["Si", 0.9998, 0.3342, 0.0524], ["C", 0.1667, 0.5, 0.0665], ["C", 0.3333, 0.8333, 0.0665], ["C", 0.1667, 1.0, 0.0665], ["C", 0.3333, 0.3333, 0.0665], ["C", 0.5, 0.6667, 0.0665], ["C", 0.5, 0.1667, 0.0665], ["C", 0.6667, 0.5, 0.0665], ["C", 0.8333, 0.8333, 0.0665], ["C", 0.6667, 1.0, 0.0665], ["C", 0.8333, 0.3333, 0.0665], ["C", 0.0, 0.6667, 0.0665], ["C", 0.0, 0.1667, 0.0665], ["Si", 0.1667, 0.5, 0.1066], ["Si", 0.3333, 0.8333, 0.1066], ["Si", 0.1667, 1.0, 0.1066], ["Si", 0.3333, 0.3333, 0.1066], ["Si", 0.5, 0.6667, 0.1066], ["Si", 0.5, 0.1667, 0.1066], ["Si", 0.6667, 0.5, 0.1066], ["Si", 0.8333, 0.8333, 0.1066], ["Si", 0.6667, 1.0, 0.1066], ["Si", 0.8333, 0.3333, 0.1066], ["Si", 0.0, 0.6667, 0.1066], ["Si", 0.0, 0.1667, 0.1066], ["C", 0.1667, 0.6667, 0.12], ["C", 0.3333, 0.0, 0.12], ["C", 0.1667, 0.1667, 0.12], ["C", 0.3333, 0.5, 0.12], ["C", 0.5, 0.8333, 0.12], ["C", 0.5, 0.3333, 0.12], ["C", 0.6667, 0.6667, 0.12], ["C", 0.8333, 0.0, 0.12], ["C", 0.6667, 0.1667, 0.12], ["C", 0.8333, 0.5, 0.12], ["C", 0.0, 0.8333, 0.12], ["C", 0.0, 0.3333, 0.12], ["Si", 0.1667, 0.6667, 0.1599], ["Si", 0.3333, 0.0, 0.1599], ["Si", 0.1667, 0.1667, 0.1599], ["Si", 0.3333, 0.5, 0.1599], ["Si", 0.5, 0.8333, 0.1599], ["Si", 0.5, 0.3333, 0.1599], ["Si", 0.6667, 0.6667, 0.1599], ["Si", 0.8333, 0.0, 0.1599], ["Si", 0.6667, 0.1667, 0.1599], ["Si", 0.8333, 0.5, 0.1599], ["Si", 0.0, 0.8333, 0.1599], ["Si", 0.0, 0.3333, 0.1599], ["C", 1.0, 0.5, 0.1731], ["C", 0.1667, 0.8333, 0.1731], ["C", 0.0, 0.0, 0.1731], ["C", 0.1667, 0.3333, 0.1731], ["C", 0.3333, 0.6667, 0.1731], ["C", 0.3333, 0.1667, 0.1731], ["C", 0.5, 0.5, 0.1731], ["C", 0.6667, 0.8333, 0.1731], ["C", 0.5, 1.0, 0.1731], ["C", 0.6667, 0.3333, 0.1731], ["C", 0.8333, 0.6667, 0.1731], ["C", 0.8333, 0.1667, 0.1731], ["Si", 1.0, 0.5, 0.2132], ["Si", 0.1667, 0.8333, 0.2132], ["Si", 0.0, 0.0, 0.2132], ["Si", 0.1667, 0.3333, 0.2132], ["Si", 0.3333, 0.6667, 0.2132], ["Si", 0.3333, 0.1667, 0.2132], ["Si", 0.5, 0.5, 0.2132], ["Si", 0.6667, 0.8333, 0.2132], ["Si", 0.5, 1.0, 0.2132], ["Si", 0.6667, 0.3333, 0.2132], ["Si", 0.8333, 0.6667, 0.2132], ["Si", 0.8333, 0.1667, 0.2132], ["C", 0.1667, 0.6667, 0.2266], ["C", 0.3333, 0.0, 0.2266], ["C", 0.1667, 0.1667, 0.2266], ["C", 0.3333, 0.5, 0.2266], ["C", 0.5, 0.8333, 0.2266], ["C", 0.5, 0.3333, 0.2266], ["C", 0.6667, 0.6667, 0.2266], ["C", 0.8333, 0.0, 0.2266], ["C", 0.6667, 0.1667, 0.2266], ["C", 0.8333, 0.5, 0.2266], ["C", 0.0, 0.8333, 0.2266], ["C", 0.0, 0.3333, 0.2266], ["H", 0.1667, 0.6667, 0.2492], ["H", 0.3333, 0.0, 0.2492], ["H", 0.1667, 0.1667, 0.2492], ["H", 0.3333, 0.5, 0.2492], ["H", 0.5, 0.8333, 0.2492], ["H", 0.5, 0.3333, 0.2492], ["H", 0.6667, 0.6667, 0.2492], ["H", 0.8333, 0.0, 0.2492], ["H", 0.6667, 0.1667, 0.2492], ["H", 0.8333, 0.5, 0.2492], ["H", 0.0, 0.8333, 0.2492], ["H", 0.0, 0.3333, 0.2492], ["O", 0.7031, 0.2314, 0.9208], ["O", 0.4953, 0.6382, 0.6546], ["O", 0.5751, 0.9993, 0.7086], ["Si", 0.4362, 0.7444, 0.646], ["Ge", 0.0269, 0.1805, 0.8529], ["Si", 0.9568, 0.4879, 0.8169], ["O", 0.3777, 0.2376, 0.7572], ["O", 0.5426, 0.2147, 0.8473], ["Si", 0.8845, 0.0444, 0.7658], ["O", 0.034, 0.5321, 0.6169], ["O", 0.4089, 0.617, 0.8584], ["O", 0.9527, 0.3386, 0.8096], ["Ge", 0.055, 0.209, 0.6903], ["Ge", 0.1677, 0.1533, 0.9497], ["O", 0.2294, 0.7163, 0.7753], ["O", 0.3457, 0.6945, 0.9638], ["O", 0.7259, 0.6265, 0.6647], ["Si", 0.4585, 0.1714, 0.7769], ["O", 0.8166, 0.4656, 0.8346], ["O", 0.3229, 0.166, 0.9664], ["O", 0.1137, 0.3428, 0.8714], ["O", 0.848, 0.8525, 0.9149], ["O", 0.5183, 0.4968, 0.6133], ["O", 0.6733, 0.8313, 0.9648], ["Ge", 0.5772, 0.9736, 0.7449], ["O", 0.2818, 0.7181, 0.6603], ["O", 0.1121, 0.2013, 0.9181], ["Ge", 0.9717, 0.0307, 0.9055], ["Ge", 0.6238, 0.3788, 0.8266], ["Ge", 0.6533, 0.304, 0.6948], ["O", 0.6681, 0.3288, 0.6145], ["O", 0.0203, 0.0315, 0.6148], ["O", 0.4944, 0.0679, 0.7572], ["O", 0.4992, 0.3123, 0.7019], ["O", 0.1756, 0.3134, 0.9665], ["O", 0.8428, 0.188, 0.9626], ["Si", 0.464, 0.4735, 0.9295], ["Si", 0.8739, 0.6559, 0.6783], ["Ge", 0.1376, 0.6918, 0.6377], ["O", 0.5514, 0.8512, 0.9172], ["O", 0.6516, 0.3349, 0.9663], ["O", 0.0083, 0.017, 0.967], ["Si", 0.1551, 0.4216, 0.9027], ["O", 0.8373, 0.9666, 0.7964], ["Ge", 0.6765, 0.7984, 0.9283], ["O", 0.1931, 0.5933, 0.8911], ["O", 0.1538, 0.5978, 0.8268], ["O", 0.5731, 0.908, 0.6566], ["O", 0.0358, 0.7179, 0.9229], ["O", 0.3519, 0.8712, 0.8522], ["O", 0.5225, 0.7868, 0.7508], ["O", 0.8301, 0.4859, 0.6901], ["O", 0.366, 0.7039, 0.6137], ["Si", 0.1601, 0.1772, 0.6276], ["O", 0.5904, 0.0013, 0.8147], ["O", 0.7246, 0.6925, 0.7475], ["O", 0.3659, 0.0635, 0.8036], ["Si", 0.2654, 0.6193, 0.7972], ["O", 0.8477, 0.6728, 0.966], ["O", 0.6485, 0.7837, 0.7038], ["O", 0.1481, 0.002, 0.9237], ["O", 0.8698, 0.0651, 0.6886], ["O", 0.1959, 0.2508, 0.7159], ["Si", 0.9163, 0.6029, 0.9441], ["O", 0.0335, 0.3655, 0.6922], ["Ge", 0.7313, 0.9687, 0.8247], ["Si", 0.0645, 0.6588, 0.7626], ["Si", 0.8509, 0.2238, 0.9284], ["Ge", 0.9335, 0.42, 0.7122], ["O", 0.8112, 0.1688, 0.6164], ["O", 0.0255, 0.0353, 0.8699], ["O", 0.3036, 0.1727, 0.6156], ["O", 0.2039, 0.4594, 0.7845], ["O", 0.7882, 0.4983, 0.9233], ["Si", 0.5829, 0.6926, 0.733], ["Si", 0.1709, 0.8695, 0.9329], ["O", 0.3188, 0.8834, 0.9203], ["O", 0.6664, 0.8107, 0.6144], ["O", 0.0216, 0.2068, 0.7682], ["O", 0.8396, 0.0907, 0.9097], ["O", 0.1666, 0.3214, 0.6141], ["Ge", 0.6767, 0.9447, 0.6877], ["O", 0.7575, 0.0701, 0.7545], ["O", 0.7568, 0.2873, 0.7228], ["O", 0.9571, 0.5689, 0.7884], ["O", 0.0427, 0.5544, 0.7357], ["O", 0.5089, 0.0008, 0.9658], ["O", 0.6553, 0.2033, 0.6662], ["O", 0.8394, 0.1119, 0.8469], ["O", 0.6673, 0.7924, 0.8373], ["Ge", 0.3794, 0.3324, 0.7262], ["O", 0.4819, 0.4936, 0.964], ["O", 0.429, 0.6697, 0.8067], ["O", 0.1798, 0.8367, 0.6148], ["O", 0.9137, 0.7621, 0.7054], ["O", 0.5945, 0.6204, 0.9167], ["Ge", 0.4619, 0.0356, 0.8316], ["O", 0.9833, 0.5253, 0.9648], ["Si", 0.8943, 0.7952, 0.7378], ["Ge", 0.658, 0.1739, 0.6297], ["Ge", 0.646, 0.6492, 0.6331], ["O", 0.5069, 0.0244, 0.6143], ["O", 0.0038, 0.3726, 0.9201], ["Ge", 0.2898, 0.6861, 0.8616], ["O", 0.5048, 0.3453, 0.9216], ["O", 0.021, 0.7037, 0.662], ["O", 0.177, 0.8529, 0.967], ["O", 0.4543, 0.5219, 0.7308], ["O", 0.3125, 0.4548, 0.9165], ["O", 0.5985, 0.3153, 0.7913], ["O", 0.8122, 0.6706, 0.6145], ["Ge", 0.4329, 0.8536, 0.9422], ["Si", 0.6518, 0.3438, 0.9321], ["O", 0.0183, 0.7767, 0.7548], ["Si", 0.5201, 0.6394, 0.8326], ["Si", 0.0759, 0.3055, 0.7959], ["O", 0.9329, 0.9602, 0.7438], ["O", 0.1213, 0.2308, 0.8204], ["O", 0.1441, 0.187, 0.6614], ["O", 0.5567, 0.5051, 0.8298]]}, "structure_after_r2scan": {"lattice_angstrom": [[9.228, 5.328, 0.0], [-9.228, 5.328, 0.0], [0.0, 0.0, 47.236]], "sites_fractional": [["Si", 0.0059, 0.504, 0.5815], ["Si", 0.1676, 0.8316, 0.5806], ["Si", 0.0006, 0.0005, 0.5798], ["Si", 0.1667, 0.3323, 0.5797], ["Si", 0.341, 0.6713, 0.5794], ["Si", 0.3292, 0.1659, 0.5805], ["Si", 0.5023, 0.4965, 0.5788], ["Si", 0.667, 0.827, 0.5805], ["Si", 0.5002, 0.0009, 0.5794], ["Si", 0.6669, 0.3335, 0.5799], ["Si", 0.8298, 0.6662, 0.5806], ["Si", 0.8306, 0.1652, 0.581], ["C", 0.1706, 0.6674, 0.5669], ["C", 0.3321, 0.9998, 0.5676], ["C", 0.166, 0.1666, 0.5656], ["C", 0.3342, 0.5, 0.5674], ["C", 0.5048, 0.8366, 0.5666], ["C", 0.4984, 0.3285, 0.5666], ["C", 0.666, 0.6643, 0.5653], ["C", 0.8325, 0.9989, 0.568], ["C", 0.6672, 0.1671, 0.5664], ["C", 0.8361, 0.501, 0.5681], ["C", 0.0004, 0.8326, 0.5678], ["C", 0.9991, 0.3334, 0.5683], ["Si", 0.1671, 0.6667, 0.527], ["Si", 0.3328, 0.0001, 0.5272], ["Si", 0.1667, 0.1666, 0.5265], ["Si", 0.3333, 0.4999, 0.527], ["Si", 0.5013, 0.8341, 0.5268], ["Si", 0.4994, 0.3319, 0.5268], ["Si", 0.6666, 0.6664, 0.5264], ["Si", 0.8328, 0.9997, 0.5274], ["Si", 0.6669, 0.1667, 0.5267], ["Si", 0.8339, 0.5002, 0.5275], ["Si", 1.0, 0.8331, 0.5273], ["Si", 0.9994, 0.3333, 0.5275], ["C", 0.1667, 0.5, 0.5136], ["C", 0.3333, 0.8333, 0.5136], ["C", 0.1667, 1.0, 0.5136], ["C", 0.3333, 0.3333, 0.5136], ["C", 0.5, 0.6667, 0.5136], ["C", 0.5, 0.1667, 0.5136], ["C", 0.6667, 0.5, 0.5136], ["C", 0.8333, 0.8333, 0.5136], ["C", 0.6667, 1.0, 0.5136], ["C", 0.8333, 0.3333, 0.5136], ["C", 0.0, 0.6667, 0.5136], ["C", 0.0, 0.1667, 0.5136], ["Si", 0.1667, 0.5, 0.4735], ["Si", 0.3333, 0.8333, 0.4735], ["Si", 0.1667, 1.0, 0.4735], ["Si", 0.3333, 0.3333, 0.4735], ["Si", 0.5, 0.6667, 0.4735], ["Si", 0.5, 0.1667, 0.4735], ["Si", 0.6667, 0.5, 0.4735], ["Si", 0.8333, 0.8333, 0.4735], ["Si", 0.6667, 1.0, 0.4735], ["Si", 0.8333, 0.3333, 0.4735], ["Si", 0.0, 0.6667, 0.4735], ["Si", 0.0, 0.1667, 0.4735], ["C", 0.1667, 0.6667, 0.4602], ["C", 0.3333, 0.0, 0.4602], ["C", 0.1667, 0.1667, 0.4602], ["C", 0.3333, 0.5, 0.4602], ["C", 0.5, 0.8333, 0.4602], ["C", 0.5, 0.3333, 0.4602], ["C", 0.6667, 0.6667, 0.4602], ["C", 0.8333, 0.0, 0.4602], ["C", 0.6667, 0.1667, 0.4602], ["C", 0.8333, 0.5, 0.4602], ["C", 0.0, 0.8333, 0.4602], ["C", 0.0, 0.3333, 0.4602], ["Si", 0.1667, 0.6667, 0.4202], ["Si", 0.3333, 0.0, 0.4202], ["Si", 0.1667, 0.1667, 0.4202], ["Si", 0.3333, 0.5, 0.4202], ["Si", 0.5, 0.8333, 0.4202], ["Si", 0.5, 0.3333, 0.4202], ["Si", 0.6667, 0.6667, 0.4202], ["Si", 0.8333, 0.0, 0.4202], ["Si", 0.6667, 0.1667, 0.4202], ["Si", 0.8333, 0.5, 0.4202], ["Si", 0.0, 0.8333, 0.4202], ["Si", 0.0, 0.3333, 0.4202], ["C", 1.0, 0.5, 0.407], ["C", 0.1667, 0.8333, 0.407], ["C", 0.0, 0.0, 0.407], ["C", 0.1667, 0.3333, 0.407], ["C", 0.3333, 0.6667, 0.407], ["C", 0.3333, 0.1667, 0.407], ["C", 0.5, 0.5, 0.407], ["C", 0.6667, 0.8333, 0.407], ["C", 0.5, 1.0, 0.407], ["C", 0.6667, 0.3333, 0.407], ["C", 0.8333, 0.6667, 0.407], ["C", 0.8333, 0.1667, 0.407], ["Si", 1.0, 0.5, 0.3669], ["Si", 0.1667, 0.8333, 0.3669], ["Si", 0.0, 0.0, 0.3669], ["Si", 0.1667, 0.3333, 0.3669], ["Si", 0.3333, 0.6667, 0.3669], ["Si", 0.3333, 0.1667, 0.3669], ["Si", 0.5, 0.5, 0.3669], ["Si", 0.6667, 0.8333, 0.3669], ["Si", 0.5, 1.0, 0.3669], ["Si", 0.6667, 0.3333, 0.3669], ["Si", 0.8333, 0.6667, 0.3669], ["Si", 0.8333, 0.1667, 0.3669], ["C", 0.1667, 0.6667, 0.3536], ["C", 0.3333, 0.0, 0.3536], ["C", 0.1667, 0.1667, 0.3536], ["C", 0.3333, 0.5, 0.3536], ["C", 0.5, 0.8333, 0.3536], ["C", 0.5, 0.3333, 0.3536], ["C", 0.6667, 0.6667, 0.3536], ["C", 0.8333, 0.0, 0.3536], ["C", 0.6667, 0.1667, 0.3536], ["C", 0.8333, 0.5, 0.3536], ["C", 0.0, 0.8333, 0.3536], ["C", 0.0, 0.3333, 0.3536], ["H", 0.1667, 0.6667, 0.3309], ["H", 0.3333, 0.0, 0.3309], ["H", 0.1667, 0.1667, 0.3309], ["H", 0.3333, 0.5, 0.3309], ["H", 0.5, 0.8333, 0.3309], ["H", 0.5, 0.3333, 0.3309], ["H", 0.6667, 0.6667, 0.3309], ["H", 0.8333, 0.0, 0.3309], ["H", 0.6667, 0.1667, 0.3309], ["H", 0.8333, 0.5, 0.3309], ["H", 0.0, 0.8333, 0.3309], ["H", 0.0, 0.3333, 0.3309], ["Si", 0.9952, 0.5018, 0.9996], ["Si", 0.1658, 0.8357, 0.0009], ["Si", 0.9971, 0.0003, 0.0014], ["Si", 0.1647, 0.3315, 0.001], ["Si", 0.3315, 0.6684, 0.9994], ["Si", 0.3297, 0.1654, 0.001], ["Si", 0.4941, 0.4953, 0.9988], ["Si", 0.6643, 0.8306, 0.9982], ["Si", 0.5, 0.9983, 1.0], ["Si", 0.6614, 0.3302, 0.0007], ["Si", 0.8323, 0.6643, 0.0001], ["Si", 0.8326, 0.1686, 0.9984], ["C", 0.1645, 0.667, 0.0128], ["C", 0.3343, 0.0005, 0.0133], ["C", 0.1643, 0.1653, 0.0149], ["C", 0.3315, 0.5014, 0.0125], ["C", 0.4998, 0.832, 0.0128], ["C", 0.4964, 0.3323, 0.0134], ["C", 0.6639, 0.6643, 0.0115], ["C", 0.8286, 0.9989, 0.0122], ["C", 0.6656, 0.1653, 0.0128], ["C", 0.8288, 0.4975, 0.0138], ["C", 0.9975, 0.8327, 0.0135], ["C", 0.9981, 0.3351, 0.0123], ["Si", 0.1662, 0.6663, 0.0531], ["Si", 0.3338, 0.0003, 0.0534], ["Si", 0.1664, 0.1663, 0.054], ["Si", 0.3332, 0.5006, 0.0529], ["Si", 0.5003, 0.833, 0.053], ["Si", 0.4992, 0.3333, 0.0533], ["Si", 0.6659, 0.6661, 0.0526], ["Si", 0.8318, 0.9997, 0.0528], ["Si", 0.6666, 0.1662, 0.053], ["Si", 0.8325, 0.4994, 0.0534], ["Si", 0.9995, 0.8331, 0.0534], ["Si", 0.9993, 0.3337, 0.0529], ["C", 0.1667, 0.5, 0.0665], ["C", 0.3333, 0.8333, 0.0665], ["C", 0.1667, 1.0, 0.0665], ["C", 0.3333, 0.3333, 0.0665], ["C", 0.5, 0.6667, 0.0665], ["C", 0.5, 0.1667, 0.0665], ["C", 0.6667, 0.5, 0.0665], ["C", 0.8333, 0.8333, 0.0665], ["C", 0.6667, 1.0, 0.0665], ["C", 0.8333, 0.3333, 0.0665], ["C", 0.0, 0.6667, 0.0665], ["C", 0.0, 0.1667, 0.0665], ["Si", 0.1667, 0.5, 0.1066], ["Si", 0.3333, 0.8333, 0.1066], ["Si", 0.1667, 1.0, 0.1066], ["Si", 0.3333, 0.3333, 0.1066], ["Si", 0.5, 0.6667, 0.1066], ["Si", 0.5, 0.1667, 0.1066], ["Si", 0.6667, 0.5, 0.1066], ["Si", 0.8333, 0.8333, 0.1066], ["Si", 0.6667, 1.0, 0.1066], ["Si", 0.8333, 0.3333, 0.1066], ["Si", 0.0, 0.6667, 0.1066], ["Si", 0.0, 0.1667, 0.1066], ["C", 0.1667, 0.6667, 0.12], ["C", 0.3333, 0.0, 0.12], ["C", 0.1667, 0.1667, 0.12], ["C", 0.3333, 0.5, 0.12], ["C", 0.5, 0.8333, 0.12], ["C", 0.5, 0.3333, 0.12], ["C", 0.6667, 0.6667, 0.12], ["C", 0.8333, 0.0, 0.12], ["C", 0.6667, 0.1667, 0.12], ["C", 0.8333, 0.5, 0.12], ["C", 0.0, 0.8333, 0.12], ["C", 0.0, 0.3333, 0.12], ["Si", 0.1667, 0.6667, 0.1599], ["Si", 0.3333, 0.0, 0.1599], ["Si", 0.1667, 0.1667, 0.1599], ["Si", 0.3333, 0.5, 0.1599], ["Si", 0.5, 0.8333, 0.1599], ["Si", 0.5, 0.3333, 0.1599], ["Si", 0.6667, 0.6667, 0.1599], ["Si", 0.8333, 0.0, 0.1599], ["Si", 0.6667, 0.1667, 0.1599], ["Si", 0.8333, 0.5, 0.1599], ["Si", 0.0, 0.8333, 0.1599], ["Si", 0.0, 0.3333, 0.1599], ["C", 1.0, 0.5, 0.1731], ["C", 0.1667, 0.8333, 0.1731], ["C", 0.0, 0.0, 0.1731], ["C", 0.1667, 0.3333, 0.1731], ["C", 0.3333, 0.6667, 0.1731], ["C", 0.3333, 0.1667, 0.1731], ["C", 0.5, 0.5, 0.1731], ["C", 0.6667, 0.8333, 0.1731], ["C", 0.5, 1.0, 0.1731], ["C", 0.6667, 0.3333, 0.1731], ["C", 0.8333, 0.6667, 0.1731], ["C", 0.8333, 0.1667, 0.1731], ["Si", 1.0, 0.5, 0.2132], ["Si", 0.1667, 0.8333, 0.2132], ["Si", 0.0, 0.0, 0.2132], ["Si", 0.1667, 0.3333, 0.2132], ["Si", 0.3333, 0.6667, 0.2132], ["Si", 0.3333, 0.1667, 0.2132], ["Si", 0.5, 0.5, 0.2132], ["Si", 0.6667, 0.8333, 0.2132], ["Si", 0.5, 1.0, 0.2132], ["Si", 0.6667, 0.3333, 0.2132], ["Si", 0.8333, 0.6667, 0.2132], ["Si", 0.8333, 0.1667, 0.2132], ["C", 0.1667, 0.6667, 0.2266], ["C", 0.3333, 0.0, 0.2266], ["C", 0.1667, 0.1667, 0.2266], ["C", 0.3333, 0.5, 0.2266], ["C", 0.5, 0.8333, 0.2266], ["C", 0.5, 0.3333, 0.2266], ["C", 0.6667, 0.6667, 0.2266], ["C", 0.8333, 0.0, 0.2266], ["C", 0.6667, 0.1667, 0.2266], ["C", 0.8333, 0.5, 0.2266], ["C", 0.0, 0.8333, 0.2266], ["C", 0.0, 0.3333, 0.2266], ["H", 0.1667, 0.6667, 0.2492], ["H", 0.3333, 0.0, 0.2492], ["H", 0.1667, 0.1667, 0.2492], ["H", 0.3333, 0.5, 0.2492], ["H", 0.5, 0.8333, 0.2492], ["H", 0.5, 0.3333, 0.2492], ["H", 0.6667, 0.6667, 0.2492], ["H", 0.8333, 0.0, 0.2492], ["H", 0.6667, 0.1667, 0.2492], ["H", 0.8333, 0.5, 0.2492], ["H", 0.0, 0.8333, 0.2492], ["H", 0.0, 0.3333, 0.2492], ["O", 0.6946, 0.2061, 0.9212], ["O", 0.4888, 0.6197, 0.654], ["O", 0.5654, 0.9614, 0.7105], ["Si", 0.4269, 0.7241, 0.6459], ["Ge", 0.0127, 0.1482, 0.8547], ["Si", 0.9187, 0.4233, 0.8133], ["O", 0.3474, 0.1766, 0.7579], ["O", 0.5236, 0.1726, 0.8489], ["Si", 0.867, 0.9975, 0.7667], ["O", 0.0294, 0.5201, 0.6165], ["O", 0.4273, 0.5955, 0.8662], ["O", 0.911, 0.2677, 0.8085], ["Ge", 0.04, 0.1688, 0.6902], ["Ge", 0.1616, 0.1582, 0.9516], ["O", 0.1966, 0.6617, 0.7772], ["O", 0.3359, 0.6821, 0.9642], ["O", 0.7157, 0.6005, 0.664], ["Si", 0.4295, 0.1141, 0.7785], ["O", 0.7855, 0.4155, 0.8316], ["O", 0.3153, 0.1617, 0.966], ["O", 0.103, 0.3153, 0.8721], ["O", 0.835, 0.8223, 0.9142], ["O", 0.5173, 0.4868, 0.6126], ["O", 0.6541, 0.8254, 0.9628], ["Ge", 0.5588, 0.9256, 0.7465], ["O", 0.2719, 0.6961, 0.6601], ["O", 0.1057, 0.1877, 0.9183], ["Ge", 0.9725, 0.0015, 0.9079], ["Ge", 0.5948, 0.332, 0.827], ["Ge", 0.6386, 0.2696, 0.695], ["O", 0.6649, 0.3211, 0.6149], ["O", 0.0167, 0.0225, 0.6144], ["O", 0.4708, 0.0144, 0.759], ["O", 0.4809, 0.2673, 0.7037], ["O", 0.1668, 0.3138, 0.967], ["O", 0.8363, 0.1772, 0.964], ["Si", 0.4635, 0.4531, 0.9303], ["Si", 0.8606, 0.6231, 0.6778], ["Ge", 0.131, 0.6773, 0.6373], ["O", 0.5108, 0.8056, 0.9139], ["O", 0.6494, 0.321, 0.9666], ["O", 0.0036, 0.0134, 0.9669], ["Si", 0.1469, 0.3833, 0.9046], ["O", 0.8289, 0.9286, 0.7981], ["Ge", 0.6669, 0.7817, 0.9272], ["O", 0.2002, 0.5672, 0.8968], ["O", 0.0886, 0.5292, 0.8244], ["O", 0.5622, 0.8837, 0.6581], ["O", 0.028, 0.7012, 0.9228], ["O", 0.368, 0.8422, 0.8588], ["O", 0.5039, 0.7389, 0.7527], ["O", 0.8149, 0.4501, 0.6886], ["O", 0.3609, 0.6938, 0.6136], ["Si", 0.1568, 0.1668, 0.6272], ["O", 0.579, 0.9614, 0.8163], ["O", 0.7, 0.639, 0.7481], ["O", 0.3469, 0.0072, 0.8063], ["Si", 0.2195, 0.5618, 0.8012], ["O", 0.8425, 0.6605, 0.9655], ["O", 0.6275, 0.7405, 0.7053], ["O", 0.1296, 0.9825, 0.9236], ["O", 0.8571, 0.0206, 0.6897], ["O", 0.1755, 0.2007, 0.7165], ["Si", 0.9103, 0.5868, 0.9444], ["O", 0.0174, 0.3236, 0.692], ["Ge", 0.7186, 0.9258, 0.8256], ["Si", 0.0375, 0.6029, 0.7621], ["Si", 0.8415, 0.1981, 0.9297], ["Ge", 0.9199, 0.3856, 0.7107], ["O", 0.8106, 0.1634, 0.6163], ["O", 0.0249, 0.0119, 0.8723], ["O", 0.3013, 0.1648, 0.6154], ["O", 0.1754, 0.4092, 0.7859], ["O", 0.7866, 0.4767, 0.9234], ["Si", 0.5604, 0.6439, 0.7339], ["Si", 0.1588, 0.8542, 0.9327], ["O", 0.3084, 0.8694, 0.9201], ["O", 0.6612, 0.8008, 0.6148], ["O", 0.0082, 0.1566, 0.7683], ["O", 0.8281, 0.0534, 0.9146], ["O", 0.1634, 0.3123, 0.6144], ["Ge", 0.6619, 0.9041, 0.6889], ["O", 0.738, 0.0237, 0.7569], ["O", 0.7451, 0.2542, 0.7225], ["O", 0.9127, 0.4814, 0.782], ["O", 0.037, 0.5265, 0.732], ["O", 0.5029, 0.9911, 0.9649], ["O", 0.6405, 0.1733, 0.666], ["O", 0.8205, 0.0589, 0.8505], ["O", 0.6482, 0.7435, 0.8343], ["Ge", 0.3573, 0.2819, 0.7278], ["O", 0.4797, 0.4806, 0.9644], ["O", 0.3795, 0.6105, 0.8139], ["O", 0.1729, 0.8254, 0.6154], ["O", 0.8951, 0.7169, 0.7066], ["O", 0.5876, 0.6024, 0.917], ["Ge", 0.4534, 0.9948, 0.8342], ["O", 0.9811, 0.515, 0.9652], ["Si", 0.8703, 0.743, 0.739], ["Ge", 0.6558, 0.1654, 0.6291], ["Ge", 0.6431, 0.6374, 0.6324], ["O", 0.5058, 0.0144, 0.6145], ["O", 0.9918, 0.344, 0.9201], ["Ge", 0.3542, 0.6975, 0.88], ["O", 0.5049, 0.327, 0.922], ["O", 0.0116, 0.6778, 0.6627], ["O", 0.1731, 0.8456, 0.9667], ["O", 0.4315, 0.4722, 0.7319], ["O", 0.3093, 0.4226, 0.9177], ["O", 0.5631, 0.2633, 0.7923], ["O", 0.8115, 0.666, 0.6145], ["Ge", 0.4189, 0.8386, 0.9431], ["Si", 0.6499, 0.3236, 0.9325], ["O", 0.9886, 0.7218, 0.7571], ["Si", 0.4951, 0.594, 0.8353], ["Si", 0.0486, 0.2535, 0.7964], ["O", 0.9067, 0.9068, 0.7449], ["O", 0.0984, 0.1864, 0.8218], ["O", 0.1373, 0.1661, 0.6612], ["O", 0.5244, 0.4547, 0.8315]]}, "definitions": "The barrier for holes is the channel's valence edge less the insulator's, and that for electrons is the insulator's conduction edge less the channel's. By our own rule, the glass's valence edge passes over one filled level for every 20 anions, which in oxides usually puts it 0.2 to 0.7 eV under the highest, and with nitrogen can put it further. Its conduction edge passes over up to as many empty levels that are spread over fewer than ten atoms.", "run_times": ["r²SCAN and HSE06 on the channel's crystal (8 atoms): 8 s on 16 vCPUs (Intel Xeon).", "melt, quench and vibrations of the glass with PET-MAD, 6 runs (114 atoms): 1,034 to 2,218 s each on 4 vCPUs (AMD EPYC, Intel Xeon).", "r²SCAN relaxation of the glass in the DFT code, 6 runs (114 atoms): 96 to 491 s each on 16 vCPUs (AMD EPYC).", "levels of the glass in the DFT code, once with HSE06 and twice with dielectric-dependent PBE0, 6 runs (114 atoms): 272 to 315 s each on 16 vCPUs (AMD EPYC).", "melt and quench of the insulator on the channel with PET-MAD, 10 runs (288 atoms): 1,221 to 1,894 s each on 16 vCPUs (AMD EPYC, Intel Xeon).", "r²SCAN relaxation of the stack in the DFT code, 10 runs (384 atoms): 221 to 1,138 s each on 16 vCPUs (AMD EPYC, Intel Xeon)."]}